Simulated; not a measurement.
{"material": "amorphous Ga₆Se₉₄", "family": "selector and phase-change alloys", "design": {"base": "Se", "second": "Ga", "second_percent": 6, "third": null, "third_percent": 0, "fourth": null, "fourth_percent": 0}, "nominal_atomic_percent": {"Ga": 6.0, "Se": 94.0}, "method": "One cell of this glass, which learned potentials quenched from the melt and DFT then relaxed. One cell's values scatter about the glass's. The melts were cooled under a load, which was chosen to bring six trial glasses near their measured densities. So fast a quench leaves more disorder than a real glass has, and the composition may really crystallise or unmix. VASP then calculated the cells in r²SCAN+rVV10 at one k-point, without spin. A cell counts as relaxed if no force is over 0.15 eV/Å. A learned potential proposes how the ions follow a strain or a field, and directions in which it slides are pinned. That can leave one cell's modulus a fifth too high. The moduli are Voigt's averages, an upper bound. Neighbours are counted within 0.4 Å of the sum of their covalent radii but not across four-membered rings, and their means are over the atoms. The mean bond length averages each kind of bond's median. The formation energy is from the elements' crystals and molecules, whose runs had their own cutoff and k-meshes, with no correction. The electrons' responses are plain r²SCAN's. The spectrum is of independent electrons on a finer mesh, with the empty bands raised by HSE06's shift. Tauc's line is fitted where α is 100,000 to 400,000 per cm. The index is at 1550 nm, from that spectrum alone. The index leaves out the defects' absorption, below the Tauc gap or under 0.25 eV in r²SCAN. A nearly gapless cell's index can be a fifth from the others'.", "check_against_measurements": {"summary": "Against measurements on chalcogenide films and glasses, this method's mean error, and its root-mean-square error in a change, were: density 3% low and 4% (32 cases, and 1 with no value); Young's modulus 14% low and 20% (32 cases); index 7% high and 11% (18 cases); dielectric constant κ 4% high and 24% (8 cases, and 2 with no value); Tauc gap 22% low and 29% (27 cases). Over amorphous materials of all sorts, they were 1% high and 2% for 50 bond lengths, and 1% high and 13% for 53 coordination numbers. Between like materials the Tauc gap did no better than predicting no change. There were too few cases to judge dielectric constant κ. No formation energy or thermal conductivity was compared.", "properties": {"density": {"bar": "met", "least_change_taken_as_resolved": "10%"}, "Young's modulus": {"bar": "missed, with an error in a change of 20%, against a bar of 13% and 44% for predicting no change", "least_change_taken_as_resolved": "22%"}, "refractive index": {"bar": "missed, with an error in a change of 11%, against a bar of 3.5% and 22% for predicting no change", "least_change_taken_as_resolved": "13%"}, "mean bond length": {"bar": "missed, with an error in a change of 2.7% among films, against a bar of 2% and 22% for predicting no change", "least_change_taken_as_resolved": "4%"}, "mean coordination number": {"bar": "missed, with an error in a change of 13% (15% among films), against a bar of 10% and 69% for predicting no change", "least_change_taken_as_resolved": "17%"}}, "failed": {"Tauc gap, between like materials": "an error in a change of 29%, against a bar of 9% and 24% for predicting no change"}}, "atoms_in_the_cell": {"Ga": 6, "Se": 94}, "density_g_per_cm3": 4.194, "youngs_modulus_gpa": 12.001, "mean_coordination": 2.18, "mean_bond_length_angstrom": 2.371, "formation_energy_ev_per_atom": 0.005, "bulk_modulus_gpa": 10.091, "shear_modulus_gpa": 4.609, "failures": [], "structure_from_the_learned_potential": {"cubic_cell_side_angstrom": 14.479, "positions_angstrom": {"Ga": [[12.647, 5.768, 5.82], [11.925, 10.693, 7.49], [10.023, 3.843, 4.871], [13.334, 2.567, 3.987], [10.617, 0.348, 4.72], [12.473, 1.746, 6.96]], "Se": [[8.078, 1.853, 13.736], [10.837, 12.822, 7.663], [2.043, 2.043, 8.262], [13.515, 7.279, 7.477], [13.035, 0.326, 5.0], [6.778, 11.014, 1.587], [8.103, 7.792, 3.648], [12.02, 3.734, 12.782], [12.018, 8.493, 0.722], [13.248, 4.693, 11.024], [7.253, 6.303, 13.768], [6.809, 6.884, 6.907], [10.494, 9.101, 6.391], [8.934, 10.187, 1.155], [4.001, 5.266, 8.386], [9.754, 3.628, 10.34], [13.947, 13.919, 9.547], [7.591, 1.332, 4.141], [1.314, 11.262, 9.288], [13.481, 6.186, 3.61], [2.355, 4.928, 11.482], [0.164, 2.433, 2.004], [4.836, 13.7, 0.156], [9.112, 7.277, 9.722], [10.094, 1.949, 6.476], [0.764, 14.02, 13.481], [10.001, 4.829, 12.331], [1.047, 13.153, 2.155], [13.374, 0.867, 13.021], [10.353, 5.691, 6.277], [7.827, 5.65, 8.739], [3.149, 1.158, 11.401], [3.883, 13.367, 11.275], [4.374, 8.425, 5.605], [6.929, 12.749, 14.442], [9.354, 6.286, 2.317], [9.926, 12.572, 5.356], [3.29, 5.644, 1.364], [5.067, 10.278, 6.81], [12.946, 10.091, 4.321], [6.896, 12.415, 8.95], [6.919, 12.407, 11.285], [9.09, 11.498, 11.626], [9.586, 0.572, 12.418], [12.741, 1.422, 9.307], [1.129, 7.451, 6.453], [11.595, 4.574, 9.187], [10.491, 13.626, 14.013], [12.074, 0.633, 0.472], [1.758, 12.22, 4.175], [0.433, 6.571, 14.423], [4.204, 5.606, 3.628], [8.508, 9.52, 7.538], [3.207, 12.673, 9.151], [6.023, 8.076, 0.267], [2.431, 1.182, 13.648], [5.554, 4.933, 6.574], [4.581, 5.282, 12.304], [7.976, 14.399, 8.339], [7.336, 8.34, 10.924], [13.754, 11.09, 13.166], [8.614, 9.385, 12.535], [6.025, 1.764, 12.618], [5.046, 2.73, 1.58], [7.162, 10.792, 5.935], [2.058, 4.349, 7.553], [7.718, 3.685, 4.15], [1.895, 0.927, 6.244], [4.007, 9.368, 3.353], [13.94, 10.997, 6.214], [5.391, 1.794, 6.402], [6.262, 1.508, 8.583], [1.584, 10.442, 12.935], [3.717, 7.635, 0.221], [0.495, 7.953, 4.23], [7.704, 5.038, 1.251], [9.587, 9.614, 3.343], [12.016, 12.619, 10.225], [2.169, 9.124, 9.47], [1.681, 8.478, 11.781], [4.04, 14.433, 5.987], [5.919, 3.699, 11.226], [12.468, 10.359, 9.812], [1.026, 4.551, 13.409], [11.511, 3.721, 3.01], [13.318, 10.575, 0.895], [11.463, 11.906, 3.561], [1.865, 0.899, 2.411], [13.839, 3.605, 6.143], [5.632, 0.569, 2.095], [3.721, 3.335, 3.532], [9.356, 0.628, 2.722], [3.999, 11.621, 3.661], [12.897, 7.46, 13.372]]}}, "structure_relaxed_by_dft": {"cubic_cell_side_angstrom": 14.588, "positions_angstrom": {"Ga": [[12.54, 5.658, 5.969], [12.078, 10.712, 7.444], [9.95, 3.716, 5.093], [13.429, 2.493, 4.091], [10.714, 0.243, 4.822], [12.536, 1.707, 7.082]], "Se": [[8.141, 1.937, 13.787], [11.042, 12.879, 7.66], [2.158, 2.075, 8.309], [13.621, 7.366, 7.254], [13.151, 0.285, 5.138], [6.808, 11.169, 1.622], [8.39, 7.644, 3.805], [12.152, 3.787, 12.98], [12.264, 8.606, 0.664], [13.388, 4.661, 11.217], [7.296, 6.406, 13.916], [6.77, 7.071, 6.995], [10.59, 9.05, 6.507], [8.859, 10.105, 1.161], [3.928, 5.365, 8.39], [9.825, 3.825, 10.583], [14.101, 14.002, 9.634], [7.713, 1.24, 4.148], [1.293, 11.372, 9.233], [12.858, 6.057, 3.582], [2.465, 4.901, 11.677], [0.096, 2.485, 2.07], [4.996, 13.867, 14.584], [9.22, 7.488, 9.764], [10.131, 1.788, 6.61], [0.832, 14.057, 13.572], [10.203, 5.035, 12.556], [1.037, 13.372, 2.253], [13.554, 0.817, 13.151], [10.273, 5.555, 6.511], [7.843, 5.891, 8.837], [3.2, 1.059, 11.447], [3.888, 13.368, 11.321], [4.256, 8.714, 5.913], [7.19, 13.183, 0.385], [9.449, 6.199, 2.269], [10.111, 12.509, 5.272], [3.369, 5.884, 1.47], [5.192, 10.589, 6.906], [12.986, 10.24, 4.179], [6.946, 12.469, 9.126], [7.053, 12.581, 11.46], [9.235, 11.725, 11.751], [9.712, 0.7, 12.493], [12.874, 1.381, 9.429], [1.001, 7.19, 6.001], [11.727, 4.546, 9.396], [10.59, 13.78, 14.036], [12.219, 0.596, 0.474], [1.79, 12.469, 4.268], [0.542, 6.633, 14.541], [4.247, 5.829, 3.773], [8.59, 9.604, 7.575], [3.267, 12.742, 9.179], [6.143, 8.228, 0.285], [2.531, 1.085, 13.733], [5.607, 5.07, 6.674], [4.688, 5.305, 12.531], [7.904, 14.484, 8.434], [7.505, 8.512, 11.076], [13.891, 11.129, 13.049], [8.826, 9.573, 12.633], [6.091, 1.78, 12.643], [4.935, 2.891, 1.887], [7.287, 10.922, 5.93], [2.082, 4.359, 7.455], [7.722, 3.593, 4.198], [1.843, 0.719, 6.506], [3.79, 9.425, 3.599], [14.092, 10.951, 6.118], [5.357, 1.804, 6.451], [6.134, 1.422, 8.662], [1.613, 10.481, 12.781], [3.811, 7.827, 0.265], [0.318, 7.367, 3.799], [7.657, 5.091, 1.277], [9.637, 9.559, 3.306], [12.106, 12.685, 10.14], [2.044, 9.206, 9.271], [1.75, 8.522, 11.642], [4.084, 0.018, 5.787], [5.98, 3.777, 11.333], [12.593, 10.426, 9.809], [1.163, 4.574, 13.611], [11.472, 3.607, 3.174], [13.537, 10.729, 0.698], [11.708, 12.08, 3.464], [1.891, 1.012, 2.35], [13.874, 3.607, 6.224], [5.67, 0.752, 1.991], [3.448, 3.653, 3.785], [9.58, 0.744, 2.765], [3.976, 11.7, 3.641], [13.108, 7.498, 13.447]]}}, "run_times": ["melt and quench on a learned NEP in LAMMPS, and an anneal on PET-MAD-S 1.6, 6 runs (100 atoms): 1,011 to 1,197 s each on 4 vCPUs (AMD EPYC).", "r²SCAN+rVV10 relaxation in VASP, 6 runs (100 atoms): 863 to 2,069 s each on 16 vCPUs (AMD EPYC, Intel Xeon).", "r²SCAN response to a field in VASP (100 atoms): 3,901 s on 16 vCPUs (AMD EPYC).", "r²SCAN+rVV10 force constants in VASP (100 atoms): 743 s on 16 vCPUs (AMD EPYC).", "r²SCAN+rVV10 elastic constants in VASP, 6 runs (100 atoms): 578 to 1,850 s each on 16 vCPUs (AMD EPYC).", "HSE06 levels in VASP, 4 runs (100 atoms): 226 to 274 s each on 16 vCPUs (AMD EPYC).", "r²SCAN optical spectrum in VASP, 4 runs (100 atoms): 288 to 1,794 s each on 16 vCPUs (AMD EPYC).", "r²SCAN response to a field in VASP, with no result, 3 runs: 53 to 182 s each on 16 vCPUs (AMD EPYC)."]}